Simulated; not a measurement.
{"formula": "C30H28Cu2N6O12", "space_group": "P-1", "property": "magnetic ordering temperature, exchange couplings and magnons", "method": {"name": "r²SCAN+rVV10 fit to collinear orders' energies, with a classical Monte Carlo", "program": "The DFT code and UppASD 6.0.2", "known_error": "Our tests had too few crystals with such spins to give its error."}, "notes": ["The couplings are from the energies of collinear orders, with the relaxed crystal held. 18 runs were made, in cells of up to 156 atoms. The k-meshes have 8 to 16 points.", "The magnons are from linear spin-wave theory without anisotropy.", "This fit gave KCuF₃ five times its measured temperature, so with spins on Cu its temperatures may be far too high.", "The Curie–Weiss temperature is much rougher than an ordering temperature, and can have the wrong sign where couplings compete.", "A coupling's neighbours are the number of such pairs that an atom of its first site has, on average.", "With the same couplings, quantum spins S would have mean-field and Curie–Weiss temperatures (S + 1)/S times as large as these classical ones.", "The remaining notes are on the crystal's structure and ground state.", "r²SCAN binds monovalent Cu in oxides too weakly against divalent Cu and the metal, by about 0.1 eV for each Cu atom in our test against measurement. So it makes Cu₂O unstable against CuO and Cu, though the real one is stable.", "Without a U, the gap in r²SCAN+rVV10 of a compound with moments on an open d shell can be several times too narrow.", "r²SCAN+rVV10 can choose the wrong magnetic order, or give one to a crystal that really has none."], "values": {"neel_temperature_K": 1.6, "mean_field_temperature_K": 5.5, "curie_weiss_temperature_K": -5.8, "model_keeps_the_order": true, "magnon_bandwidth_meV": 2.5, "fastest_magnon_speed_km_per_s": 1.5, "slowest_magnon_speed_km_per_s": 0.44, "mean_spins_with_what_they_induce_μB": {"Cu": 1.0}, "chief_couplings": [{"pair": "Cu–Cu", "distance_Å": 5.75, "neighbours": 1, "spins": "opposed", "J_meV": -0.24}, {"pair": "Cu–Cu", "distance_Å": 6.7, "neighbours": 1, "spins": "opposed", "J_meV": 0.01}, {"pair": "Cu–Cu", "distance_Å": 6.77, "neighbours": 2, "spins": "parallel", "J_meV": -0.02}, {"pair": "Cu–Cu", "distance_Å": 7.52, "neighbours": 1, "spins": "opposed", "J_meV": -0.2}, {"pair": "Cu–Cu", "distance_Å": 8.08, "neighbours": 1, "spins": "opposed", "J_meV": -1.01}, {"pair": "Cu–Cu", "distance_Å": 8.65, "neighbours": 1, "spins": "opposed", "J_meV": -0.02}]}, "structure": {"cell": {"a": 6.765, "b": 10.005, "c": 10.983, "alpha": 104.44, "beta": 100.07, "gamma": 98.7}, "sites": [["N", "2i", 0.1326, 0.2196, 0.4625], ["N", "2i", 0.1759, 0.336, 0.8444], ["N", "2i", 0.2602, 0.9018, 0.0218], ["H", "2i", -0.0009, 0.138, 0.8142], ["H", "2i", 0.0274, 0.127, 0.4361], ["H", "2i", 0.1149, 0.5942, 0.3642], ["H", "2i", 0.0634, 0.2932, 0.4306], ["H", "2i", 0.1481, 0.406, 0.2019], ["H", "2i", 0.199, 0.8444, 0.7136], ["H", "2i", 0.2594, 0.7196, 0.3369], ["H", "2i", 0.2635, 0.9793, 0.3953], ["H", "2i", 0.3025, 0.8675, 0.1002], ["H", "2i", 0.3385, 0.5937, 0.1236], ["H", "2i", 0.3429, 0.538, 0.8896], ["H", "2i", 0.3235, 0.0397, 0.9169], ["H", "2i", 0.3908, 0.4186, 0.4152], ["H", "2i", 0.4141, 0.1126, 0.0858], ["Cu", "2i", 0.1825, 0.2823, 0.6582], ["C", "2i", 0.0521, 0.2622, 0.0122], ["C", "2i", 0.068, 0.2387, 0.8849], ["C", "2i", 0.0698, 0.8493, 0.9473], ["C", "2i", 0.1557, 0.3892, 0.1017], ["C", "2i", 0.2447, 0.5737, 0.6556], ["C", "2i", 0.2593, 0.4918, 0.0582], ["C", "2i", 0.2637, 0.4617, 0.9284], ["C", "2i", 0.3081, 0.2011, 0.4111], ["C", "2i", 0.3354, 0.8311, 0.677], ["C", "2i", 0.36, 0.0693, 0.3821], ["C", "2i", 0.3887, 0.6998, 0.6492], ["C", "2i", 0.4019, 0.0864, 0.6859], ["C", "2i", 0.3961, 0.0184, 0.005], ["C", "2i", 0.4318, 0.3161, 0.3934], ["C", "2i", 0.461, 0.9461, 0.6614], ["O", "2i", -0.0011, 0.8865, 0.8531], ["O", "2i", 0.0596, 0.5778, 0.6521], ["O", "2i", 0.152, 0.6965, 0.3813], ["O", "2i", 0.2099, 0.0855, 0.6549], ["O", "2i", 0.3252, 0.4679, 0.6627], ["O", "2i", 0.4616, 0.8037, 0.2674]], "relaxed_in": "r²SCAN+rVV10", "starting_structure": "a measured one from the Crystallography Open Database"}, "ground_state": {"method": "r²SCAN+rVV10", "program": "dft", "energy_above_hull_meV_per_atom": 185, "magnetic_order": "antiferromagnetic"}, "notes_on_the_results": {"notes": ["They are fitted to E = −Σ J e·e over pairs of unit vectors, so a positive J favours parallel spins. There are 7 couplings, out to 8.7 Å, which take in those of longer bonds. Of the couplings, 1 is too small to tell from none, and taken as none. The fit misses the energies by 0.00 meV per spin, where those energies span 1.5 meV per spin.", "All of one atom's couplings add up to: Cu +1.41 meV. In such a sum each counts as positive where it favours this order. In the model, parallel spins lie 1.5 meV per spin above this order, with the structure held.", "In the model this order is stable against every small turn, so no spiral, canting or other order lies lower."]}, "run_times": {"this_property": ["r²SCAN+rVV10 single point, 18 runs (spin-polarised): from 15 s (78 atoms, 16 k-points) to 41 s (156 atoms, 8 k-points) on 16 vCPUs, summing to 9.5 min.", "UppASD, classical Heisenberg Monte Carlo temperature scan with the model's ground state and spin waves (2 spins and 7 couplings per cell, supercells of some thousands of spins): 41 s on 16 vCPUs (AMD EPYC).", "Together these used 2.7 vCPU-hours."]}}